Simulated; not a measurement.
{"fragment": "AlH(N(CH3)3)", "formula": "AlC3H10N", "face": "W(110)", "about": "Part of a network of reactions for the thermal atomic layer deposition of W on itself. The slab was cut from the crystal at rev-vdW-DF2's lattice (a = 3.172 Å), and is 6.7 Å thick, with its lowest 50% of atoms held. In rev-vdW-DF2's tests of this slab with Cl, CO and an adatom, a finer k-mesh than the energies' moved an energy of adsorption by up to 0.04 eV (2.1%), a wider cell (where the site was the same) by 0.010 eV (0.5%), and more held layers by 0.02 eV (0.8%), where the percentages are of those energies' mean size.", "method": "Plane-wave PAW DFT. rev-vdW-DF2 made the structures and vibrations, from starts that learned potentials proposed, and r²SCAN+rVV10, optB88-vdW and RPBE are single points on those structures. optB88-vdW is close kin to rev-vdW-DF2, so their agreement shows little, and RPBE has no dispersion, so it binds large fragments too weakly. A star marks what is adsorbed. Each fragment is alone in its cell on a clean face, where a film that grows is crowded and rough. Energies are electronic, with no zero-point energy unless they say so. The slab is W64, with its lowest 32 atoms held, in a cell of 1.14 nm² by 25 Å, with a dipole correction. Its k-mesh is 3×3 for structures and 3×3 for energies, which are extrapolated from a Gaussian smearing of 0.2 eV. Each energy had a search for lower electronic states. rev-vdW-DF2's also tested for a magnet, and the other methods have spin only where it found one. Free molecules and solids were relaxed in rev-vdW-DF2 too, in cells and meshes of their own, and each method has one cutoff for them and the slab. Atoms count as bonded within 1.22 times the sum of their covalent radii plus 0.1 Å, and hollows of different stacking aren't told apart. Wavenumbers are with the slab held still, so by the reduced mass the stretch of a bond to one of its atoms is too low, by up to about half where that atom is much the lighter.", "search": "The learned potential PET-MAD relaxed 112 starts, which were made by docking it at random sites. It then tried 96 changes to the lowest. Another learned potential relaxed 144 more starts. DFT relaxed 3 of the proposed structures.", "known_errors": ["Against 9 binding energies of H, O and small molecules on Ru, Rh and Ir, derived from measurements, the mean absolute error was 0.33 eV (29% of the mean size) in rev-vdW-DF2, 0.49 (43%) in r²SCAN+rVV10, 0.33 (29%) in optB88-vdW and 0.29 (25%) in RPBE. In rev-vdW-DF2, all of them were too strong. RPBE's error is mostly that of NH₃ and two alkanes, which it binds too weakly or not at all. In rev-vdW-DF2, 7 differences between them of over 0.2 eV (0.61 on average) were 25% off, and 100% had the right sign. So rev-vdW-DF2 missed our pass mark (0.2 eV and 25%, with differences under 50% off and 85% right in sign). Trends between faces are barely tested. No measured case had a halogen, a precursor or a large ligand, or was on Mo or a compound.", "In all 26 whole reactions that were checked against tabulated enthalpies (of metal halides, carbonyls and RuO₄), all four methods put the way from the gaseous precursor to the film too far uphill, by a mean 1.6 to 1.9 eV a molecule (47% to 57% of the mean size). Their spread doesn't show this error, and how it's shared among the steps is unknown.", "A random 75 early fragments were searched again, about three times as hard and from another seed. In rev-vdW-DF2 that found a state over 0.1 eV lower (3% of a mean formation energy) in 6 of them, by at most 0.8 eV. The larger ones among them had had about 50 to 65 starts on PET-MAD, where later ones have 112."], "first_starts_that_became_something_else_on_PET-MAD": {"Al(N(CH3)3)* + H*": 34}, "formation_energy_eV": {"reaction": "Al(solid) + 3 CH4(g) + NH3(g) → AlH(N(CH3)3)* + 2.5 H2(g)", "rev-vdW-DF2": -0.07, "r²SCAN+rVV10": -0.14, "optB88-vdW": -0.15, "RPBE": 1.33, "range": "1.48 eV, 350% of their mean size (0.08 eV without RPBE)", "signs": "differ, but only by RPBE's"}, "in_rev-vdW-DF2": {"bonded": "Al to 4 W; H to 1 W", "bonds_to_the_slab_Å": {"Al1–W(s)": [2.54, 2.54, 2.93, 2.96], "H15–W(s)": [1.85]}, "own_bonds_Å": {"Al1–N6": 2.02, "C2–N6": 1.49, "N6–C7": 1.49, "N6–C11": 1.49, "Al1–H15": 1.79}, "bader_charge_e": 0.64, "bader_charges_e": {"Al1": 1.29, "C2": 0.28, "N6": -1.16, "C7": 0.28, "C11": 0.28}, "work_function_eV": {"clean": 5.02, "with_it": 3.06}, "d_band_centre_of_the_bonded_atoms_when_clean_eV": 0.0, "largest_move_of_a_slab_atom_Å": 0.09, "wavenumbers_cm-1": "30 46 57 86 143 171 211 232 277 283 290 368 398 406 412 536 797 978 978 1037 1082 1083 1096 1221 1226 1227 1394 1394 1424 1430 1431 1434 1451 1453 1461 1501 2927 2931 2935 3011 3013 3018 3040 3042 3043", "structure_Å": "Al1 0.00 0.00 1.95; C2 -0.52 1.26 4.47; H3 -1.54 1.41 4.09; H4 0.12 2.07 4.12; H5 -0.54 1.25 5.58; N6 0.01 -0.04 3.97; C7 1.40 -0.24 4.43; H8 1.43 -0.28 5.53; H9 2.03 0.58 4.07; H10 1.79 -1.19 4.02; C11 -0.86 -1.16 4.43; H12 -1.88 -1.01 4.06; H13 -0.47 -2.10 4.02; H14 -0.86 -1.20 5.53; H15 1.06 1.44 1.89; W(s) 1.84 -1.30 0.04; W(s) 0.98 1.37 0.05; W(s) -0.93 -1.34 0.00; W(s) -1.82 1.29 0.04"}, "run_times": ["a search for a fragment's poses with the learned potential PET-MAD (79 atoms): 577 s on 16 vCPUs (AMD EPYC).", "relaxations with a learned potential, and not DFT (79 atoms): 20 s on one shared H100.", "rev-vdW-DF2 relaxation of a slab, 4 runs (64 to 79 atoms): 78 to 1,766 s each on 16 vCPUs (AMD EPYC, Intel Xeon).", "rev-vdW-DF2 single point on a slab, with a search for lower electronic states, 3 runs (64 to 79 atoms): 122 to 322 s each on 16 vCPUs (AMD EPYC, Intel Xeon).", "r²SCAN+rVV10 single point on a slab, with a search for lower electronic states, 2 runs (64 to 79 atoms): 151 to 582 s each on 16 vCPUs (AMD EPYC, Intel Xeon).", "optB88-vdW single point on a slab, with a search for lower electronic states, 2 runs (64 to 79 atoms): 45 to 76 s each on 16 vCPUs (AMD EPYC, Intel Xeon).", "RPBE single point on a slab, with a search for lower electronic states, 2 runs (64 to 79 atoms): 29 to 72 s each on 16 vCPUs (AMD EPYC, Intel Xeon).", "rev-vdW-DF2 force constants of an adsorbate by finite differences in the DFT code, 3 runs (79 atoms): 971 to 2,717 s each on 16 vCPUs (AMD EPYC, Intel Xeon)."]}